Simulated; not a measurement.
{"title": "Co-reactant's ligand exchange, on α-cristobalite SiO₂(101) with 4.9 single silanols per nm²: first InMe₃ binds at O–H and loses Me as CH₄; and in this step MeNH₂ replaces the grafted group's Me with NHMe, releasing CH₄", "sort": "co-reactant's ligand exchange", "process": "Steps of this sort occur in a co-reactant's half-cycle of atomic layer deposition. These molecules and this surface are one of many combinations that were calculated for comparison, and need not be a working process.", "equation": "O–InMe₂* + MeNH₂ → O–InMe(NHMe)* + CH₄", "notation": "A star marks what is bound to the surface. The atoms before a grafted atom count the surface's hydrogens that its ligands have taken, and it may be bonded to more. Me is methyl.", "surface": "α-cristobalite SiO₂(101) with 4.9 single silanols per nm², carrying the product of O–H* + InMe₃ → O–InMe₂* + CH₄. Its In atom is bonded to one O and one OH of the face's own", "molecules": ["InMe₃, trimethylindium (TMIn)", "MeNH₂, methylamine", "CH₄, methane"], "series": [{"series": "on α-cristobalite SiO₂(101) with 4.9 single silanols per nm²: first MMe₃ binds at O–H and loses Me as CH₄; and in this step MeNH₂ replaces the grafted group's Me with NHMe, releasing CH₄", "what_changes": "the central atom M", "here": "In"}, {"series": "on α-cristobalite SiO₂(101) with 4.9 single silanols per nm²: first InMe₃ binds at O–H and loses Me as CH₄; and in this step HY replaces the grafted group's Me with Y, releasing CH₄", "what_changes": "the molecule HY", "here": "MeNH₂"}], "method": {"slab": "The slab was cut from the bulk crystal, with two sheets of tetrahedra. Its lowest layers are held at the bulk's places, and their cut bonds are capped with H. Its top was annealed with the learned potential PET-MAD-S 1.6, and r²SCAN+rVV10 then chose among several forms. The cell has r²SCAN+rVV10's own lattice constants. For this record DFT relaxed all but the 40 held atoms of the slab's 120 (InSi₃₂C₂H₂₁O₆₄), in a periodic cell of 12.86 by 12.86 Å at 99° (1.63 nm²) that is 27.5 Å high. Any DFT that went into making the slab beforehand, as for its lattice constants, was done in our DFT code, another plane-wave PAW code.", "dft": "Plane-wave PAW DFT in VASP 6.6.1, with a cutoff of 500 eV, the Γ point alone, Gaussian smearing of 0.01 eV and a dipole correction. Each gas is one molecule in a box, at the same cutoff. The PAW datasets are VASP's C_GW_new, H_GW, In_d, N_GW_new, O_GW_new and Si, whose projectors are applied in real space on slabs. Structures were converged on r²SCAN+rVV10's own forces, to 0.03 eV/Å unless a doubt says otherwise, by our optimiser, in which a learned potential only chooses the next point. Each energy is then a single point from a fresh start, with its total moment held at a whole number. Where a closed shell on a slab had orbitals that polarise easily, or a narrow gap, a start with opposed moments was tried too, and a triplet if that won, if the gap was narrow or, in r²SCAN+rVV10, if one atom had filled and empty levels close together. A molecule with a small gap was tried at other total moments. Other methods began from r²SCAN+rVV10's moments, and on a slab kept an open shell's total. The lowest state is given, and that search can miss a lower one. The values in HSE06-D3(BJ), rev-vdW-DF2 and RPBE are such single points on r²SCAN+rVV10's structures, and not those methods' own minima or saddles. RPBE has no dispersion term, so can put a state that dispersion binds, as it does a large adsorbed molecule, far too high. Short launches in RPBE start each run, seed its spins, and print the charges of r²SCAN+rVV10's orbitals, which they then hold still. Their energies and forces, of which VASP can warn, aren't used.", "search": "Paths were searched with the potential PET-MAD (PET-MAD-S 1.6, learned from r²SCAN without spin), with D3(BJ) added. From 6 choices of reacting atoms it relaxed 201 poses with the bonds half made, tried to climb from 32 of them to saddles, and drove the bonds from 20 other starts, and found 30 paths, repeats included. The choices were of these sorts: at the grafted In, with the molecule's hydrogen going straight to the Me; at the grafted In, with the molecule's proton passed on by an OH bonded to one Si; at the grafted In, with the molecule's proton passed on by an OH bonded to one In and one Si. A second learned potential made 157 further searches for saddles and relaxed 200 poses of the adsorbed gas. 6 of the lowest paths were then tried in DFT. The record gives one that runs downhill from the gas if there is one, and otherwise the lowest, preferring those without side reactions. Each saddle has a negative curvature in DFT, and was followed down on both sides. A lower path, or another reaction altogether, may exist. Any barrier between the gas and the path's start wasn't searched for in DFT.", "clusters": "A value “on a cluster” is the slab's in HSE06-D3(BJ), plus the named method's less HSE06-D3(BJ)'s on C3H20InNO3Si2, which is cut from each structure around the reacting atoms, with H on its 7 cut bonds. A gas is its own cluster. Those runs are PySCF's, all-electron and scalar-relativistic (X2C), with density fitting and no counterpoise correction. The functionals are in x2c-TZVPPall with added diffuse functions, and the VV10 and rVV10 terms are evaluated on densities that were converged without them. CCSD(T) is on restricted Hartree–Fock orbitals in x2c-TZVPPall, with a frozen core, and without the empty natural orbitals that MP2 and HSE06 hardly fill. MP2 adds those orbitals and the step to x2c-QZVPPall with diffuse functions, without extrapolating. Whatever the cluster leaves out, such as most of a molecule's binding by dispersion, stays the hybrid's. As a test of the cut, the change from r²SCAN+rVV10 to HSE06-D3(BJ) in the barrier differs by 0.01 eV between cluster and slab, or 1% of that value. In six other cases, ωB97M-V's values on a cluster lay a mean 0.07 eV (6%) from its values on the whole slab in our DFT code, mostly binding more, and 0.19 eV (25%) for one adsorption.", "zero_point_terms": "They are harmonic, from the vibrations of 15 atoms at and around the reacting bonds, with all the others held. Each is for r²SCAN+rVV10's own states, and needn't suit a method whose value is between others. None is given for a value whose free molecule isn't wholly among those atoms. DFT's are from central differences of 0.03 Å, which soften the turning of an X–H, so that a free H₂'s or HF's reads up to about 200i cm⁻¹. "}, "known_errors": ["This sort of step missed our check against measurements. Against 4 measured apparent activation energies, of silanes with silica's OH and of water with Al–CH₃, with zero-point terms added, r²SCAN+rVV10 was off by 0.27 eV on average (31% of their mean size), and too low in 2. On the same structures the error was 0.26 eV (30%) in HSE06-D3(BJ), 0.28 eV (33%) in rev-vdW-DF2, 0.48 eV (56%) in RPBE. Of 5 differences over 0.3 eV between those cases, r²SCAN+rVV10 had the right sign in 3, and was off by 0.45 eV (55%) on average. One reference was measured in supercritical CO₂, and one is our slope through two measured rates. No barrier of a metal precursor, or on a nitride, was checked. As a rough test of energies, one molecule's ligand exchanges in r²SCAN+rVV10 released this share of a whole cycle's measured heat, which includes the film's condensation: 72% for Al₂O₃. These checks, and any counts of repeated searches, are from calculations in our DFT code, another code. On our DFT code's structures for 81 cases, VASP's barriers and energies differed from that code's by a mean 0.016 eV in r²SCAN+rVV10 (1.4% of their mean size), by 0.009 eV or less in HSE06-D3(BJ) and RPBE (under 1%), and by 0.031 eV in rev-vdW-DF2 (3%). In the 38 quickest of 64 cases that were repeated whole, r²SCAN+rVV10's values differed by a median 0.013 eV (1%). But three of those searches ended with another path or site, and had values up to fourfold, or 1.5 eV, apart.", "In 97 random steps of this kind, searched with one potential, a second search with twice the tries found a path more than 0.1 eV lower, or one with no barrier, in 16, where barriers averaged 0.9 eV. Three slower ones hadn't ended, and neither search can find a mechanism that wasn't among its routes.", "In our DFT code, a finer k-mesh moved barriers and reaction energies by under 0.01 eV on average (under 1%), and by 0.17 eV at most.", "Energies are electronic ones, extrapolated to no smearing, with no zero-point, thermal or entropy terms and no spin–orbit coupling. They hold for this slab and coverage, and the slab's size wasn't varied for this case."], "reacting_bonds": {"site_and_mechanism": "at the grafted In, with the molecule's proton passed on by an OH bonded to one Si", "bonds_to_form": ["In112–N122", "H126–O105", "H109–C113"], "bonds_to_break": ["N122–H126", "O105–H109", "In112–C113"]}, "outcome": "One saddle was found on the path.", "values": [{"quantity": "barrier", "definition": "The energy of the saddle less that of the adsorbed complex. The path itself starts 0.22 eV above the latter, and no barrier between those two was calculated.", "eV": {"r²SCAN+rVV10": 1.13, "CCSD(T) on a cluster": 1.4, "HSE06-D3(BJ)": 1.29, "rev-vdW-DF2": 1.17, "RPBE": 1.26, "ωB97M-V on a cluster": 1.34}, "agreement": "The slab's 3 methods with dispersion span 0.16 eV, or 14% of r²SCAN+rVV10's value.", "zero_point_term_to_add_eV": {"r²SCAN+rVV10": -0.12}}, {"quantity": "saddle's energy from the gas", "definition": "The energy of the saddle less that of the reactants apart. It's negative where the saddle lies below the gas's level.", "eV": {"r²SCAN+rVV10": 0.08, "CCSD(T) on a cluster": 0.34, "HSE06-D3(BJ)": 0.22, "rev-vdW-DF2": 0.18, "RPBE": 0.65, "ωB97M-V on a cluster": 0.3}, "agreement": "The slab's 3 methods with dispersion agree on the sign, and span 0.14 eV. RPBE, without dispersion, has the same sign as r²SCAN+rVV10."}, {"quantity": "reverse barrier", "definition": "The energy of the saddle less that of the path's end.", "eV": null, "withheld_because": ["The path's end isn't the equation's product, since N122–H126 formed, and H126–O105 parted again as it relaxed."]}, {"quantity": "adsorption energy", "definition": "The energy of the adsorbed complex less that of the reactants apart. It's negative where the gas binds. The value includes a change of the surface's own, in which O104–In112 parted. Only places near the reacting sites were searched.", "eV": {"r²SCAN+rVV10": -1.05, "CCSD(T) on a cluster": -1.07, "HSE06-D3(BJ)": -1.07, "rev-vdW-DF2": -0.99, "RPBE": -0.61, "ωB97M-V on a cluster": -1.04}, "agreement": "The slab's 3 methods with dispersion agree on the sign, and span 0.08 eV, or 8% of r²SCAN+rVV10's value. RPBE, without dispersion, has the same sign as r²SCAN+rVV10."}, {"quantity": "reaction energy", "definition": "The energy of the products apart less that of the reactants apart. It's negative where the step releases energy. The surface after was relaxed from this path's end, and may not be in its lowest form.", "eV": null, "withheld_because": ["The surface after the step isn't the equation's product, since N122–H126 formed, and H126–O105 parted again as it relaxed."]}, {"quantity": "reaction energy to the lowest product found", "definition": "The same equation's energy, to the lowest product of a separate search over sites and conformers, which a learned potential proposed and DFT relaxed. No path to that product was calculated. This case's series take this value. Its route or site, before it relaxed: at the grafted In, with the molecule's proton passed on by an OH bonded to one Si. In it O97 is bonded to H126 and Si73; In112 is bonded to O98, N122, C113 and O104; N122 is bonded to H127, C121 and In112; H126 is bonded to O97.", "eV": {"r²SCAN+rVV10": -0.68, "HSE06-D3(BJ)": -0.59, "rev-vdW-DF2": -0.62, "RPBE": -0.42}, "agreement": "The slab's 3 methods with dispersion agree on the sign, and span 0.09 eV, or 13% of r²SCAN+rVV10's value. RPBE, without dispersion, has the same sign as r²SCAN+rVV10."}, {"quantity": "reaction energy before anything leaves", "definition": "The energy of the path's end less that of the reactants apart.", "eV": null, "withheld_because": ["The path's end isn't the equation's product, since N122–H126 formed, and H126–O105 parted again as it relaxed."]}, {"quantity": "desorption energy of what leaves", "definition": "The energy of the products apart less that of the path's end. It includes the surface's relaxation afterwards, and no barrier to it was searched for.", "eV": null, "withheld_because": ["The surface after the step isn't the equation's product, since N122–H126 formed, and H126–O105 parted again as it relaxed.", "The path's end isn't the equation's product, since N122–H126 formed, and H126–O105 parted again as it relaxed."]}], "rate_constants": {"about": "log₁₀ of rates in s⁻¹ over one saddle at one site, by harmonic transition-state theory. Each takes its method's energies, and r²SCAN+rVV10's quantum vibrations of the atoms that the zero-point terms cover, with those under 50 cm⁻¹ raised to that. The spread is that of the methods with dispersion. It isn't the whole error, since tunnelling, other paths, anharmonic motion and the other atoms' entropy are left out. None is given where a barrier is too low for the theory, or from a molecule that the method binds by under 3kT. They haven't been checked against measurements, and aren't rates of growth or etching.", "tables": [{"of": "From the adsorbed complex over the saddle. The molecule can desorb instead, so this doesn't rank gases by how readily they react.", "rates": [{"celsius": 100, "log10_per_second": {"r²SCAN+rVV10": -1.2, "CCSD(T) on a cluster": -4.9, "HSE06-D3(BJ)": -3.4, "rev-vdW-DF2": -1.7, "RPBE": -3.0, "ωB97M-V on a cluster": -4.1}, "spread_in_decades": 3.7}, {"celsius": 200, "log10_per_second": {"r²SCAN+rVV10": 1.7, "CCSD(T) on a cluster": -1.3, "HSE06-D3(BJ)": 0.0, "rev-vdW-DF2": 1.3, "RPBE": 0.3, "ωB97M-V on a cluster": -0.6}, "spread_in_decades": 3.0}, {"celsius": 300, "log10_per_second": {"r²SCAN+rVV10": 3.6, "CCSD(T) on a cluster": 1.1, "HSE06-D3(BJ)": 2.1, "rev-vdW-DF2": 3.2, "RPBE": 2.4, "ωB97M-V on a cluster": 1.7}, "spread_in_decades": 2.5}, {"celsius": 400, "log10_per_second": {"r²SCAN+rVV10": 4.9, "CCSD(T) on a cluster": 2.8, "HSE06-D3(BJ)": 3.7, "rev-vdW-DF2": 4.6, "RPBE": 3.9, "ωB97M-V on a cluster": 3.3}, "spread_in_decades": 2.1}]}]}, "notes": ["HSE06-D3(BJ)'s exact exchange is on VASP's coarser grid (PRECFOCK = Fast). "], "states": {"about": "All of these are r²SCAN+rVV10's, unless a key names another method. An atom's number is its place in the cell, and a bonded neighbour is any atom within about 1.3 times the sum of the covalent radii, which at a saddle can be a mere contact. Energies count from the surface before the step, with any arriving gas far away. An imaginary wavenumber is from DFT's curvature along a direction that the optimiser's model gave, so its size is roughly a lower limit. Stiff vibrations are the harmonic ones above 1300 cm⁻¹, of the atoms around the reacting bonds alone. A slab's gap and edges are those of the whole thin slab at its k-points, surface states and underside included, so they aren't the material's own. Where a molecule has no bound empty level, its LUMO is a state of its box. The dipole is the whole cell's, and is positive where its positive end is on top. Bader's charges are from VASP's smooth valence density, in basins that critic2 found, and in tests lay up to 0.23 e from those of our DFT code (about 6% of Si's, and 10% of H's). ", "in_order": [{"state": "the surface before the step", "is": "a minimum", "lengths_Å": {"H109–C113": 2.91, "O105–H109": 0.98, "In112–C113": 2.14}, "stiff_vibrations_per_cm": [1440, 1442, 3036, 3129, 3137, 3489], "bonded_neighbours_Å": {"O105": "H109 0.98, Si82 1.63", "H109": "O105 0.98", "In112": "O98 2.12, O104 2.44, C113 2.14, C117 2.14", "C113": "H116 1.09, H115 1.09, H114 1.09, In112 2.14"}, "bader_charges_e": {"O105": -1.5, "H109": 0.7, "In112": 1.4, "C113": -0.32}, "gap_eV": {"r²SCAN+rVV10": 5.18, "HSE06-D3(BJ)": 5.88}, "band_edges_from_the_vacuum_eV": {"r²SCAN+rVV10": {"highest_filled": -6.59, "lowest_empty": -1.41}, "HSE06-D3(BJ)": {"highest_filled": -7.14, "lowest_empty": -1.26}}, "dipole_e_Å": 0.17}, {"state": "the arriving gas", "is": "a molecule of CH₅N", "lengths_Å": {"N122–H126": 1.01}, "stiff_vibrations_per_cm": [1331, 1656, 3470, 3550], "bonded_neighbours_Å": {"N122": "H127 1.01, H126 1.01, C121 1.46", "H126": "N122 1.01"}, "bader_charges_e": {"N122": -1.16, "H126": 0.39}, "homo_lumo_gap_eV": {"r²SCAN+rVV10": 5.5, "HSE06-D3(BJ)": 6.0}}, {"state": "the adsorbed complex", "is": "a minimum off the path, the lowest that was found with the gas whole, which may lie at another site", "energy_eV": -1.05, "lengths_Å": {"N122–H126": 1.02, "N122–In112": 2.33, "C121–In112": 3.18}, "bonded_neighbours_Å": {"In112": "C113 2.15, C117 2.15, O98 2.15, N122 2.33", "C121": "H125 1.09, H124 1.09, H123 1.09, N122 1.48", "N122": "H127 1.02, H126 1.02, C121 1.48, In112 2.33", "H126": "N122 1.02"}, "bader_charges_e": {"In112": 1.38, "C121": 0.42, "N122": -1.24, "H126": 0.46, "sum over the atoms from the gas": 0.12}, "gap_eV": {"r²SCAN+rVV10": 5.2, "HSE06-D3(BJ)": 5.93}, "dipole_e_Å": 0.25, "other_bonds_since_the_reactants": "O104–In112 parted"}, {"state": "the path's start", "is": "a minimum", "energy_eV": -0.83, "lengths_Å": {"In112–N122": 2.42, "H126–O105": 3.53, "H109–C113": 3.09, "N122–H126": 1.02, "O105–H109": 0.98, "In112–C113": 2.15}}, {"state": "the saddle", "is": "a saddle", "energy_eV": 0.08, "lengths_Å": {"In112–N122": 2.29, "H126–O105": 1.82, "H109–C113": 1.33, "N122–H126": 1.03, "O105–H109": 1.34, "In112–C113": 2.38}, "angles_deg": {"H126–N122–In112": 96, "C113–In112–N122": 94, "N122–H126–O105": 149, "H109–O105–H126": 85, "O105–H109–C113": 163, "In112–C113–H109": 71}, "imaginary_wavenumber_per_cm": 1070, "bonded_neighbours_Å": {"O105": "Si82 1.59", "H109": "C113 1.33", "In112": "O98 2.02, C117 2.14, C113 2.38, N122 2.29", "C113": "H116 1.09, H115 1.10, H114 1.10, H109 1.33, In112 2.38", "N122": "H127 1.02, H126 1.03, C121 1.47, In112 2.29", "H126": "N122 1.03"}, "bader_charges_e": {"O105": -1.5, "H109": 0.41, "In112": 1.6, "C113": -0.41, "N122": -1.27, "H126": 0.51}, "gap_eV": {"r²SCAN+rVV10": 5.21, "HSE06-D3(BJ)": 5.97}, "dipole_e_Å": 0.74}, {"state": "the path's end", "is": "a minimum", "lengths_Å": {"In112–N122": 2.18, "H126–O105": 1.43, "H109–C113": 1.09, "N122–H126": 1.12, "O105–H109": 3.44, "In112–C113": 4.36}, "bonded_neighbours_Å": {"O105": "Si82 1.57", "H109": "C113 1.09", "In112": "O98 2.00, O104 2.33, C117 2.13, N122 2.18", "C113": "H114 1.09, H116 1.09, H109 1.09, H115 1.09", "N122": "H127 1.02, H126 1.12, C121 1.47, In112 2.18", "H126": "N122 1.12"}, "bader_charges_e": {"O105": -1.53, "H109": 0.01, "In112": 1.59, "C113": 0.02, "N122": -1.28, "H126": 0.58}, "gap_eV": {"r²SCAN+rVV10": 4.48, "HSE06-D3(BJ)": 5.53}, "dipole_e_Å": 0.84}, {"state": "the surface after the step", "is": "a minimum", "lengths_Å": {"In112–N122": 2.17, "H126–O105": 1.38, "N122–H126": 1.15}, "stiff_vibrations_per_cm": [1324, 1433, 1579, 1659, 3460], "bonded_neighbours_Å": {"O105": "Si82 1.57", "In112": "O98 2.00, O104 2.31, C117 2.14, N122 2.17", "N122": "H127 1.02, H126 1.15, C121 1.48, In112 2.17", "H126": "N122 1.15"}, "bader_charges_e": {"O105": -1.52, "In112": 1.6, "N122": -1.27, "H126": 0.58}, "gap_eV": {"r²SCAN+rVV10": 4.78, "HSE06-D3(BJ)": 5.71}, "band_edges_from_the_vacuum_eV": {"r²SCAN+rVV10": {"highest_filled": -6.17, "lowest_empty": -1.4}, "HSE06-D3(BJ)": {"highest_filled": -6.96, "lowest_empty": -1.25}}, "dipole_e_Å": 0.69}, {"state": "the leaving gas", "is": "a molecule of CH₄", "lengths_Å": {"H109–C113": 1.09}, "bonded_neighbours_Å": {"H109": "C113 1.09", "C113": "H116 1.09, H114 1.09, H109 1.09, H115 1.09"}, "bader_charges_e": {"H109": 0.01, "C113": 0.01}, "homo_lumo_gap_eV": {"r²SCAN+rVV10": 9.67, "HSE06-D3(BJ)": 10.15}}]}, "structures": {"about": "Positions in Å of the reacting groups and the atoms that hold them, with the vacuum along +z. The slab is periodic in its plane, so two bonded atoms may be printed a cell apart. The minima and saddles are r²SCAN+rVV10's.", "the path's start": "Si82 3.31 2.67 12.71; O98 3.32 -1.08 13.72; O104 6.78 -1.26 14.14; O105 2.96 1.81 14.05; H109 3.15 0.85 13.96; In112 4.29 -1.44 15.61; C113 5.10 0.41 16.31; H114 5.15 1.12 15.47; H115 6.12 0.24 16.68; H116 4.51 0.86 17.10; C117 4.40 -3.58 15.79; C121 1.58 0.08 16.95; N122 1.98 -1.17 16.27; H123 0.50 0.20 17.02; H124 2.01 0.09 17.95; H125 1.99 0.93 16.39; H126 1.60 -1.19 15.32; H127 1.60 -1.97 16.75", "the saddle": "Si82 3.32 2.74 12.81; O98 3.38 -1.38 13.84; O104 6.74 -1.16 14.15; O105 3.10 2.01 14.20; H109 4.22 1.57 14.79; In112 4.41 -0.66 15.42; C113 5.38 1.52 15.45; H114 5.67 2.38 14.84; H115 6.28 0.89 15.43; H116 5.23 1.87 16.48; C117 5.32 -1.85 16.95; C121 2.02 0.60 17.38; N122 2.33 0.10 16.03; H123 1.00 0.96 17.46; H124 2.18 -0.19 18.11; H125 2.70 1.42 17.61; H126 2.27 0.85 15.33; H127 1.68 -0.63 15.74", "the path's end": "Si82 3.29 2.78 12.85; O98 3.34 -1.50 13.87; O104 6.76 -1.08 14.15; O105 2.90 2.08 14.20; H109 6.31 2.30 14.60; In112 4.74 -1.34 15.29; C113 7.13 2.30 15.32; H114 8.05 2.58 14.81; H115 7.26 1.31 15.76; H116 6.93 3.03 16.10; C117 5.61 -2.79 16.60; C121 4.21 1.23 17.15; N122 3.74 0.47 15.97; H123 3.50 2.03 17.38; H124 4.31 0.58 18.02; H125 5.17 1.68 16.93; H126 3.51 1.18 15.13; H127 2.81 0.11 16.16"}, "run_times": ["search for the lowest product with the learned potential PET-MAD and D3(BJ), 2 runs (125 to 127 atoms): 422 to 471 s each on 16 vCPUs (AMD EPYC, Intel Xeon).", "first guesses at the step's saddles with the learned potential PET-MAD and D3(BJ), 2 runs (125 to 127 atoms): 348 to 471 s each on 16 vCPUs (AMD EPYC, Intel Xeon).", "relaxations with a learned potential, and not DFT, 3 runs (120 to 127 atoms): 27 to 76 s each on one shared H100.", "checks of the proposed structures with the learned potential PET-MAD and D3(BJ), 3 runs (125 to 127 atoms): 52 to 489 s each on 8 vCPUs (AMD EPYC).", "search for the step's paths with the learned potential PET-MAD and D3(BJ) (127 atoms): 4,900 s on 16 vCPUs (AMD EPYC).", "searches for saddles and their ends with a learned potential, and not DFT, 3 runs (127 atoms): 22 to 381 s each on one shared H100.", "single points of a molecule or a capped cluster in HSE06-D3(BJ), ωB97M-V, r²SCAN+rVV10, in a triple-zeta basis, in PySCF, 4 runs (5 to 25 atoms): 11 to 443 s each on 8 vCPUs (AMD EPYC).", "CCSD(T) of a molecule or a capped cluster in a triple-zeta basis, with MP2 in a quadruple-zeta one, in PySCF, 2 runs (23 to 25 atoms): 1,189 to 2,135 s each on 16 vCPUs (Intel Xeon).", "CCSD(T) of a molecule or a capped cluster in a triple-zeta basis, with MP2 in a quadruple-zeta one, in PySCF, 2 runs (5 to 7 atoms): 7 to 17 s each on 8 vCPUs (AMD EPYC).", "single points of a molecule or a capped cluster in HSE06-D3(BJ), ωB97M-V, r²SCAN+rVV10, in a triple-zeta basis, in PySCF, 3 runs (30 atoms): 281 to 305 s each on 16 vCPUs (AMD EPYC, Intel Xeon).", "CCSD(T) of a molecule or a capped cluster in a triple-zeta basis, with MP2 in a quadruple-zeta one, in PySCF, in which at least one calculation stopped for want of memory, 3 runs (30 atoms): 115 to 135 s each on 16 vCPUs (AMD EPYC, Intel Xeon).", "CCSD(T) of a molecule or a capped cluster in a triple-zeta basis, with MP2 in a quadruple-zeta one, in PySCF, 3 runs (30 atoms): 2,163 to 2,649 s each on 32 vCPUs (AMD EPYC, Intel Xeon)."]}